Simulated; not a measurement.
{"formula": "Ba2As2S5", "space_group": "Pca2_1", "property": "relaxed structure and formation energy", "method": {"name": "r²SCAN+rVV10", "program": "dft"}, "notes": ["A learned potential took the relaxation's first steps, and DFT finished it. No distortion of lower symmetry was looked for, except any that an order of spins or orbitals brings, so the crystal may be unstable against one.", "The hull is built from a list of measured and predicted phases of these elements, in the same method. Most of those were relaxed by a learned potential and then loosely by DFT, which in a few left the potential's cell as it was.", "A label such as Ba1 counts that element's sites, in the structure's order.", "The formation energy is relative to bcc Ba, grey As and orthorhombic S₈.", "Our list of phases has no other structure of this formula, so none was compared.", "The gap in r²SCAN+rVV10 is typically 20 to 30% too narrow, by our tests."], "structure": {"cell": {"a": 17.268, "b": 9.254, "c": 11.926}, "sites": [["Ba", "4a", 0.0734, 0.0032, 0], ["Ba", "4a", 0.0751, 0.5061, 0.0117], ["Ba", "4a", 0.1756, 0.5007, 0.346], ["Ba", "4a", 0.1777, 0.9878, 0.3533], ["As", "4a", 0.0062, 0.7211, 0.274], ["As", "4a", 0.1269, 0.1415, 0.66], ["As", "4a", 0.13, 0.7728, 0.7016], ["As", "4a", 0.2403, 0.2731, 0.0832], ["S", "4a", 0.0042, 0.5171, 0.7626], ["S", "4a", 0.0385, 0.9518, 0.7289], ["S", "4a", 0.052, 0.7482, 0.4505], ["S", "4a", 0.0734, 0.2093, 0.4968], ["S", "4a", 0.1168, 0.7615, 0.1789], ["S", "4a", 0.1317, 0.2359, 0.1785], ["S", "4a", 0.1811, 0.7553, 0.8738], ["S", "4a", 0.1968, 0.2462, 0.9045], ["S", "4a", 0.2124, 0.9464, 0.6192], ["S", "4a", 0.2427, 0.508, 0.5968]], "relaxed_in": "r²SCAN+rVV10", "before_relaxation": {"source": "a measured one from the Crystallography Open Database", "space_group": "Pca2_1", "cell": {"a": 17.345, "b": 9.256, "c": 11.946}, "sites": [["Ba", "4a", 0.0729, 0.0025, 0], ["Ba", "4a", 0.0746, 0.5056, 0.0104], ["Ba", "4a", 0.1764, 0.5013, 0.3462], ["Ba", "4a", 0.1786, 0.9875, 0.3519], ["As", "4a", 0.0068, 0.7229, 0.2728], ["As", "4a", 0.1277, 0.1397, 0.6588], ["As", "4a", 0.1298, 0.7699, 0.6998], ["As", "4a", 0.2399, 0.2699, 0.0815], ["S", "4a", 0.0019, 0.5185, 0.7626], ["S", "4a", 0.0384, 0.9511, 0.7301], ["S", "4a", 0.0527, 0.7488, 0.451], ["S", "4a", 0.0744, 0.2081, 0.4976], ["S", "4a", 0.1165, 0.7613, 0.1785], ["S", "4a", 0.1322, 0.2349, 0.1788], ["S", "4a", 0.1802, 0.7553, 0.8738], ["S", "4a", 0.197, 0.2451, 0.9065], ["S", "4a", 0.2118, 0.9457, 0.6198], ["S", "4a", 0.2409, 0.5076, 0.5979]]}}, "values": {"formation_energy_eV_per_atom": -1.307, "energy_above_hull_meV_per_atom": 0, "cohesive_energy_eV_per_atom": 4.19, "band_gap_eV": 1.52, "gap_is_direct": true, "least_direct_gap_eV": 1.52, "density_g_per_cm3": 4.08, "volume_Å3_per_atom": 26.47, "magnetic_order": "none", "dimensions_of_bonding": 3, "is_polar": true, "nearest_neighbours_Å": {"As–S": 2.2, "Ba–S": 3.13}, "neighbours": {"Ba1 and Ba4": "9 S (8 at 3.13 to 3.40 and 1 at 4.00 to 4.06 Å)", "Ba2 and Ba3": "9 S at 3.17 to 3.69 Å", "As1": "3 S (1 at 2.22, 1 at 2.25 and 1 at 2.26 Å) [AsS₃ trigonal pyramid]", "As2": "3 S (1 at 2.24, 1 at 2.38 and 1 at 2.47 Å) and 1 As at 2.75 Å", "As3": "3 S (1 at 2.24, 1 at 2.31 and 1 at 2.36 Å) [AsS₃ trigonal pyramid]", "As4": "3 S (1 at 2.20, 1 at 2.22 and 1 at 2.27 Å) and 1 As at 2.75 Å", "S1 and S10": "1 As at 2.20 to 2.22 Å and 3 Ba at 3.21 to 3.30 Å", "S2 and S9": "2 As at 2.31 to 2.47 Å (92 to 93° apart) and 3 Ba (2 at 3.25 to 3.40 and 1 at 4.00 to 4.06 Å)", "S3, S5, S6, S7 and S8": "1 As at 2.22 to 2.27 Å and 4 Ba at 3.13 to 3.44 Å", "S4": "1 As at 2.24 Å and 4 Ba (2 at 3.21 to 3.22 and 2 at 3.68 to 3.69 Å)"}, "shortest_distances_of_other_pairs_Å": {"Ba–As": 3.67}, "lowest_mixture_of_other_formulas": [{"formula": "Ba3As2S8", "space_group": "P2_1/c", "share_of_atoms": 0.481, "formation_energy_eV_per_atom": -1.333, "structure_is_by_analogy": true}, {"formula": "Ba3As2S7", "space_group": "C2/c", "share_of_atoms": 0.444, "formation_energy_eV_per_atom": -1.409, "structure_is_by_analogy": true}, {"formula": "As", "share_of_atoms": 0.074}], "energy_above_that_mixture_meV_per_atom": -39}, "measured": ["Measured at an unlisted temperature: a = 17.345 Å, b = 9.256 Å and c = 11.946 Å (Revue de Chimie Minerale 20, 877, 1983; COD 1536108). The relaxed volume is 0.6% smaller. In the measured cell, the relaxed fractional coordinates put every atom within 0.05 Å of its measured place.", "Measured: band gap 2.02 eV (powder, diffuse reflectance).", "Measured: volume 26.64 Å³/atom (diffraction)."], "notes_on_the_results": {"notes": ["Its formula gives only the ratio of its atoms. Judged by their distances, some form As2S4 groups.", "Through their 9 S, Ba1 and Ba4 each share faces with 5 Ba, edges with 3 As, and corners with 8 Ba and 6 As. Through their 9 S, Ba2 and Ba3 each share faces with 5 Ba and 1 As, edges with 2 As, and corners with 8 Ba and 2 As. Through their 3 S, As1 and As4 each share a face with 1 Ba, edges with 3 Ba, and corners with 2 Ba. Through their 3 S, As2 and As3 each share edges with 2 Ba and 1 As, and corners with 6 Ba.", "The relaxed crystal is itself among the listed phases, one from the Materials Project, and the Materials Project or the COD lists a sample in its space group.", "No moments survive from a start with parallel spins.", "The band gap is direct, at a point near k = (0, 0.5, 0.47). Here k is in the reciprocal axes of the conventional cell."], "on_the_method": {"known_error": "On compounds with a large volume per atom in our tests, it missed measured formation enthalpies by 0.06 eV per atom and volumes by 1.7% on average. Its competing phases and elements may have used any of our builds. Put on one zero, their energies agreed within 0.13 meV per atom in nine of ten, but about one magnetic run in fifty ended in another state."}}, "run_times": {"relaxation_and_ground_state": ["The learned potential PET-MAD, first guess at the structure, which DFT may not use (72 atoms): 20 s on 4 vCPUs (AMD EPYC).", "r²SCAN+rVV10 single point, 2 runs (72 atoms): 44 s (24 k-points) and 45 s (8 k-points, spin-polarised) on 16 vCPUs (AMD EPYC).", "r²SCAN+rVV10 relaxation (72 atoms, 8 k-points, 7 steps): 49 s on 16 vCPUs (AMD EPYC).", "r²SCAN+rVV10 single point with band energies, 3 runs (72 atoms, 8 k-points): from 93 s (bands at 22 k-points) to 2.3 min (bands at 34 k-points) on 16 vCPUs (AMD EPYC), summing to 5.7 min.", "Together these used 2.2 vCPU-hours."]}}